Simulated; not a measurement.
{"formula": "Ra2NbMoO6", "space_group": "Fm-3m", "property": "relaxed structure and formation energy", "method": {"name": "r²SCAN+U (U = 2.7 eV on Mo)", "program": "dft", "known_error": "On oxides and halides with a U in our tests, it missed measured formation enthalpies by 0.03 eV per atom and volumes by 1% on average."}, "notes": ["A learned potential took the relaxation's first steps, and DFT finished it. No distortion of lower symmetry was looked for, except any that an order of spins or orbitals brings, so the crystal may be unstable against one.", "The values with spin–orbit coupling rest on a further run, with no atom moved and the spins started along c. All the others leave it out.", "The hull is built from a list of measured and predicted phases of these elements, in the same method. Most of those were relaxed by a learned potential and then loosely by DFT, which in a few left the potential's cell as it was.", "The energies of the metals with a U, and of O₂, F₂ and Cl₂, each have a shift that is fitted to measured formation enthalpies.", "The formation energy is relative to bcc Ra, bcc Nb, Mo's fitted energy and O₂'s fitted energy.", "Our list of phases has no other structure of this formula, so none was compared.", "Nearly all the compounds of Ra from which the hull is built are copies of like elements' compounds, so a missing competing phase is likelier than usual.", "Radium has no stable isotope, so this crystal is radioactive.", "Its gap is called direct or indirect in the zone of the magnetic cell, which is twice as large as the crystal's primitive cell and folds its bands.", "The gap in r²SCAN+U may be too narrow, but a U on Mo or W can also open a gap in a crystal that is really a metal.", "r²SCAN+U can choose the wrong magnetic order, or give one to a crystal that really has none."], "caution": "Some of these results are doubtful; see the notes after them.", "values": {"formation_energy_eV_per_atom": -2.946, "energy_above_hull_meV_per_atom": 0, "band_gap_eV": 1.61, "gap_is_direct": false, "least_direct_gap_eV": 2.08, "density_g_per_cm3": 8.49, "volume_Å3_per_atom": 14.41, "magnetic_order": "antiferromagnetic", "kind_of_order_is_decided_in_this_method": true, "net_moment_μB_per_formula_unit": 0.0, "formation_energy_with_spin_orbit_eV_per_atom": -2.945, "band_gap_with_spin_orbit_eV": 1.61, "dimensions_of_bonding": 3, "is_polar": false, "nearest_neighbours_Å": {"Nb–O": 2.01, "Mo–O": 2.15, "Ra–O": 2.94}, "neighbours": {"Ra": "12 O at 2.94 Å [RaO₁₂ cuboctahedron]", "Nb": "6 O at 2.01 Å [NbO₆ octahedron]", "Mo": "6 O at 2.15 Å [MoO₆ octahedron]", "O": "1 Nb at 2.01 Å, 1 Mo at 2.15 Å (Nb–O–Mo 180°) and 4 Ra at 2.94 Å"}, "shortest_distances_of_other_pairs_Å": {"Ra–Nb": 3.6, "Ra–Mo": 3.6}, "lowest_mixture_of_other_formulas": [{"formula": "Ra5Nb4O15", "space_group": "P-3m1", "share_of_atoms": 0.6, "formation_energy_eV_per_atom": -3.215, "structure_is_by_analogy": true}, {"formula": "RaMoO3", "space_group": "I4/mmm", "share_of_atoms": 0.375, "formation_energy_eV_per_atom": -2.531, "structure_is_by_analogy": true}, {"formula": "Mo", "share_of_atoms": 0.025}], "energy_above_that_mixture_meV_per_atom": -68}, "structure": {"cell": {"a": 8.322}, "sites": [["Ra", "8c", 0.25, 0.25, 0.25], ["Nb", "4a", 0, 0, 0], ["Mo", "4b", 0.5, 0.5, 0.5], ["O", "24e", 0.2416, 0, 0]], "relaxed_in": "r²SCAN+U (U = 2.7 eV on Mo)", "before_relaxation": {"source": "a guess, made by putting other elements into another crystal's structure, with its cell estimated from like compounds, by learned potentials and a fit to DFT's volumes", "space_group": "Fm-3m", "cell": {"a": 8.227}, "sites": [["Ra", "8c", 0.25, 0.25, 0.25], ["Nb", "4a", 0, 0, 0], ["Mo", "4b", 0.5, 0.5, 0.5], ["O", "24e", 0.2482, 0, 0]]}}, "notes_on_the_results": {"notes": ["Through its 12 O, Ra shares faces with 6 Ra, 4 Nb and 4 Mo, and corners with 12 Ra. Through its 6 O, Nb shares faces with 8 Ra, and corners with 6 Mo. Through its 6 O, Mo shares faces with 8 Ra, and corners with 6 Nb.", "The relaxed crystal is itself among the listed phases, one built by analogy with a form of Ba₂NbMoO₆.", "The lowest calculated mixture of competing phases rests on the fitted energy of Mo, with which that metal's compounds are usually off by 0.1 eV for each of its atoms, and seldom by over 0.3. Alloys and other metal-rich compounds of Mo are left out in r²SCAN+U, and one of them might lower the mixture.", "Occupations of the d shells' natural orbitals, out of 1 for each spin, with U = 2.7 eV on Mo: Mo, majority 0.97 × 3, 0.29 × 2 and minority 0.26 × 2, 0.13 × 2, 0.12."]}, "run_times": {"relaxation_and_ground_state": ["The learned potential PET-MAD, first guess at the structure, which DFT may not use (10 atoms): 11 s on 4 vCPUs (Intel Xeon).", "r²SCAN+U single point, 7 runs: from 5 s (10 atoms, 4×4×4 k-mesh, light settings) to 30 s (20 atoms, 32 k-points, spin-polarised, light settings) on 4 vCPUs (Intel Xeon), summing to 2.3 min.", "r²SCAN+U single point (20 atoms, 150 k-points, spin-polarised): 46 s on 16 vCPUs (Intel Xeon).", "r²SCAN+U relaxation (10 atoms, 5×5×5 k-mesh, spin-polarised, 5 steps): 50 s on 4 vCPUs (Intel Xeon).", "r²SCAN+U relaxation (20 atoms, 36 k-points, spin-polarised, 5 steps): 44 s on 16 vCPUs (Intel Xeon).", "r²SCAN+U single point with band energies, 3 runs (20 atoms, 150 k-points, spin-polarised): from 17 s (bands at 18 k-points) to 46 s (bands at 66 k-points) on 16 vCPUs (Intel Xeon), summing to 89 s.", "r²SCAN+U single point with band energies (20 atoms, 36 k-points, bands at 12 k-points, spin-polarised): 42 s on 4 vCPUs (Intel Xeon).", "r²SCAN+U+SOC single point with band energies (20 atoms, 36 k-points, bands at 12 k-points): 3.0 min on 16 vCPUs (Intel Xeon).", "Together these used 1.9 vCPU-hours."]}}